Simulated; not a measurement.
{"formula": "Ba2B4Se13", "space_group": "P2_1/c", "property": "point defect", "of": {"defect": "I on Se's site", "site": ["Se", "4e", 0.4552, 0.2255, 0.9426]}, "method": {"name": "r²SCAN supercell at one k-point, searched from several starting structures in PBEsol, corrected for its size, and set against HSE06's band edges", "program": "VASP 6.6.1, with our DFT code for the band edges and the permittivity, and pydefect 0.10.1 for the correction"}, "notes": ["Charges from +1 to −1 were calculated, in a supercell of 76 atoms whose images lie 11.8 Å apart. There, at one mean-value k-point, away from Γ, VASP relaxed 13 defect structures with PBEsol, and then, with r²SCAN, the best at each charge that the defect held. A relaxation stops, often at its first step in the second functional, once it is predicted to gain under 4 meV more in the first or 8 meV in the second, and that gain is counted. One that runs out of steps may have up to 50 meV left. The size correction (after Kumagai and Oba) uses a static permittivity of 8.4 to 11.1 by axis. Of three sites it is on the one that is lowest at a charge of +1, by 0.31 and 0.33 eV in PBEsol. Its other charges were started only there, and on another site its levels may differ. Of the 13 sites that Se has, only three were calculated.", "I₂ is taken as no richer than at 1000 K and 1 bar, and all else is at 0 K.", "The remaining notes are on the crystal's structure and ground state.", "The gap in r²SCAN is typically 20 to 30% too narrow, by our tests."], "caution": "Some of these results are doubtful; see the notes after them.", "structure": {"cell": {"a": 12.89, "b": 11.791, "c": 13.103, "beta": 103.54}, "sites": [["Ba", "4e", 0.1028, 0.1008, 0.2197], ["Ba", "4e", 0.3624, 0.5909, 0.1081], ["B", "4e", 0.0299, 0.726, 0.0876], ["B", "4e", 0.2167, 0.2204, 0.52], ["B", "4e", 0.2368, 0.7314, 0.2948], ["B", "4e", 0.4842, 0.7269, 0.3993], ["Se", "4e", 0.0395, 0.1501, 0.8381], ["Se", "4e", 0.0864, 0.1153, 0.4878], ["Se", "4e", 0.1026, 0.6823, 0.4905], ["Se", "4e", 0.1323, 0.6254, 0.1951], ["Se", "4e", 0.1655, 0.6734, 0.8915], ["Se", "4e", 0.1849, 0.1131, 0.9844], ["Se", "4e", 0.2821, 0.2061, 0.6777], ["Se", "4e", 0.2976, 0.6422, 0.7144], ["Se", "4e", 0.3107, 0.1433, 0.433], ["Se", "4e", 0.3543, 0.621, 0.3706], ["Se", "4e", 0.419, 0.1545, 0.1857], ["Se", "4e", 0.4415, 0.6087, 0.8637], ["Se", "4e", 0.4552, 0.2255, 0.9426]], "relaxed_in": "r²SCAN", "starting_structure": "a measured one from the Crystallography Open Database"}, "values": {"host_band_gap_eV": 2.25, "stable_charges": [1, 0, -1], "transition_levels": [{"charges": "+1/0", "above_valence_band_eV": 0.77, "below_conduction_band_eV": 1.48}, {"charges": "0/-1", "above_valence_band_eV": 0.97, "below_conduction_band_eV": 1.28}], "formation_energy_with_fermi_level_at_valence_band_top_eV": {"+1": 0.99, "0": 1.77, "-1": 2.74}, "formation_energy_with_fermi_level_in_mid_gap_eV": 1.61, "growth_for_these_energies": {"favours_the_defect": "most", "chemical_potentials_from_elements_at_0_K_eV": {"I": -1.06, "Se": -0.11}, "in_equilibrium_with": ["I₂ gas at 1000 K and 1 bar", "solid BaB₂Se₄ (structure by analogy)"]}, "unpaired_electrons": {"+1": 0, "0": 1, "-1": 0}, "capture_of_a_carrier": {"charge_before": 0, "captures": "electron", "zero_phonon_line_eV": 1.28, "relaxation_energy_eV": 0.69, "mean_phonon_energy_meV": 23, "huang_rhys_factor": 29.7, "classical_barrier_to_nonradiative_capture_eV": 0.13, "emission_peak_if_radiative_eV": 0.59, "emission_width_at_300_K_eV": 0.46}}, "ground_state": {"method": "r²SCAN", "program": "our DFT code", "energy_above_hull_meV_per_atom": 0, "magnetic_order": "none"}, "notes_on_the_results": {"notes": ["Aligned by the mean electrostatic potential, HSE06's valence-band top lies 0.35 eV below r²SCAN's, and its conduction-band bottom 0.29 eV above r²SCAN's, whose gap is 1.61 eV with the supercell's settings. Unless it is said below, a deep level stays put while those edges move, so its depth changes by that edge's shift.", "At a charge of +1, it has 1 B at 2.30 Å, where Se had 1 B at 2.04 Å and 1 Se at 2.40 Å (of which 1 Se is now 3.15 Å away), and one Se atom has moved 0.8 Å away from the defect's site. At a charge of 0, with one unpaired electron and 74% of the atoms' spin on two Se, it has 1 B at 2.27 Å, where Se had 1 B at 2.04 Å and 1 Se at 2.40 Å (of which 1 Se is now 3.36 Å away), and lies 0.5 Å off the site. At a charge of −1, it has 1 B at 2.27 Å, where Se had 1 B at 2.04 Å and 1 Se at 2.40 Å (of which 1 Se is now 3.59 Å away), and lies 1.0 Å off the site.", "At a charge of 0 the defect can capture an electron from the conduction-band bottom, which frees 1.28 eV. The atoms then move, by 9.9 amu^½ Å in mass-weighted distance, and give 0.69 eV to phonons, so the emission peaks at 0.59 eV. Of that relaxation, 0.10 eV is the correction for the cell's size, mostly for the ions' polarisation beyond it. The motion and its forces are only those within the cell. By the forces that set off that motion, the phonons' mean energy is 23 meV, and so the Huang–Rhys factor is 30. That makes the band 0.30 eV wide at half its height in the cold, and 0.46 eV at 300 K. The two states' parabolas cross 0.13 eV up, which is the classical barrier to capture without light. Any error in HSE06's gap passes into these energies. Stiff modes rule the phonons' mean energy, so the Huang–Rhys factor is a lower bound. The electron is taken from its band's edge, though by this method it first traps itself in this crystal, by 0.65 eV, which would lower the zero-phonon line by as much. In our tests in GaN, this method's emission peaks were 0.15 to 0.9 eV too low.", "The charge 0 is stable by only 0.10 eV, which is within this method's error, so it may not be stable at all. Only the nearest neighbours are listed, so longer bonds may be left out."], "on_the_method": {"known_error": "Twenty donors' levels were 0.15 eV from measured ones on average, but the seven deeper than 0.1 eV were 0.4 off and the worst 1.4; formation energies were 0.5 eV off for Schottky and Frenkel pairs, nearly all in halides, and a like calculation of neutral oxygen vacancies was 0.8 eV off."}}, "run_times": {"this_property": ["Our DFT code, r²SCAN single point (76 atoms, 6 k-points): 21 s on 16 vCPUs (AMD EPYC).", "Our DFT code, HSE06 single point with band energies (76 atoms, 2 k-points, bands at 1 k-point): 45 min on 32 vCPUs (AMD EPYC).", "Our DFT code, r²SCAN single point with band energies (76 atoms, 12 k-points, bands at 4 k-points): 39 s on 16 vCPUs (AMD EPYC).", "Our DFT code, r²SCAN DFPT Γ-point phonons, permittivity and Born charges with their ground state (76 atoms, 8 k-points, further k-points of its own for the field's response): 32 min on 16 vCPUs (AMD EPYC).", "pydefect, finite-size charge corrections, 14 runs: 2 to 3 s each on 4 vCPUs (Intel Xeon), summing to 31 s.", "Its runs, timed or not, include those on the perfect crystal, and any on an element, but not those behind its hull of competing phases."]}}